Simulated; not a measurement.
{"title": "On Ru(0001) with an adatom, one Ru atom takes 1 acac", "sort": "ligands on a metal's adatom", "process": "A model of a step in thermal atomic layer etching. Materials and reagents are varied systematically, so this pair needn't be a known or workable etch.", "surface": "Ru(0001) with an adatom. The reacting atom is the added Ru. It starts with 3 Ru as neighbours.", "notation": "Each energy is that of its equation's right side less the left, so it's negative where energy is released. What isn't in square brackets is a gas. acac is acetylacetonate.", "series": [{"series": "On metals with an adatom, a metal atom takes 1 acac", "what_changes": "the surface", "here": "Ru(0001) with an adatom"}, {"series": "On Ru(0001) with an adatom, one Ru atom takes 1 of an anionic ligand", "what_changes": "the ligand", "here": "acac"}, {"series": "On Ru(0001) with an adatom, one Ru atom takes one acac after another", "what_changes": "their number", "here": 1}], "method": {"slab": "The slab was cut from the crystal at r²SCAN+rVV10's lattice, with 3 atomic layers, of which the lowest is held at the bulk's places. One further atom sits where the crystal would go on. For this record DFT relaxed all but the 25 held atoms of the slab's 76 (Ru₇₆), in a periodic cell of 13.49 by 13.49 Å at 60° (1.57 nm²) that is 25 Å high.", "dft": "Plane-wave PAW DFT in our DFT code, with a cutoff of 570 eV (around which the plane waves fade out), a 3×3 mesh of k-points centred on Γ, Gaussian smearing of 0.1 eV and a dipole correction. Each gas is one molecule in a box, at the same cutoff. Structures were converged on r²SCAN+rVV10's own forces, to 0.03 eV/Å unless a doubt says otherwise, by our optimiser, in which a learned potential only chooses the next point. Each energy is then a single point with a search for lower electronic states, magnetic ones included. The values in rev-vdW-DF2 and RPBE are such single points on r²SCAN+rVV10's structures, and not those methods' own minima or saddles. RPBE has no dispersion term, so can put a state that dispersion binds, as it does a large adsorbed molecule, far too high.", "search": "Each changed surface was searched with the potential PET-MAD-S 1.6, learned from r²SCAN without spin, with D3(BJ) added, in 144 relaxations from random starts, short hot dynamics and ligands placed anew. The lowest forms were then annealed and ranked again by a second learned potential, for further starts. Only forms in which every ligand is whole and bonded to the reacting atom, and no other metal atom has moved by over 1.6 Å, were counted. Each ligand also had to be no more than 0.3 Å further from the adatom than from the terrace. Molecules' shapes and spins were searched with the learned potential OrbMol-v2. DFT relaxed the lowest one or few of each, and its own lowest is given. A lower form may exist.", "crystal": "The bulk crystal is Ru in the space group P6_3/mmc, relaxed in r²SCAN+rVV10, with a 20×20×11 mesh of k-points."}, "known_errors": ["This sort of step hasn't been checked against measurements on surfaces.", "A search with twice the effort and another seed led DFT to a form of one of the changed surfaces over 0.1 eV lower in 11 of 46 repeated cases (by up to 1.33 eV). Those repeats were made without any deeper search. On halides, slabs with 1.5 to 2.1 times the atoms changed 12 cases' energies by 0.076 eV on average (2.1% of their mean size), and by at most 0.22. VASP, on the same structures and where it found the same total moments, changed 26 cases' energies by 0.035 eV on average (1.3% of their mean size), and by at most 0.18. A finer k-mesh changed 24 cases' energies by 0.007 eV on average (0.2% of their mean size), and by at most 0.08.", "Molecules and crystals passed our check of the changes between like cases, against measured or tabulated enthalpies, which include the vibrations that these energies lack. r²SCAN+rVV10's mean errors, with their shares of the enthalpies' mean size, were 0.17 eV (5%) for 19 sublimations of halides, 0.10 eV (9%) for 13 gaseous dimers and adducts, 0.31 eV (33%) for 9 gas reactions that each exchange two to four F for Cl (half of it from InF₃ alone) and 0.33 eV (35%) for 4 reactions that form gaseous acetylacetonates. In the first two groups its values mostly lie above the enthalpies. On r²SCAN+rVV10's structures the four shares were 4, 8, 50 and 52% in HSE06-D3(BJ); 11, 10, 39 and 46% in rev-vdW-DF2; 43, 42, 41 and 53% in RPBE; 4, 5, 35 and 24% in ωB97M-V.", "Energies are electronic ones, extrapolated to no smearing, with no zero-point, thermal or entropy terms and no spin–orbit coupling. They hold for this slab and coverage, and the slab's size wasn't varied for this case.", "These are differences between minima. No barrier was calculated, nor any decomposition of the ligands, and each gas is the one written molecule, though some would condense or form larger ones."], "doubts": ["Some of these results are doubtful; see the notes after them."], "values": [{"quantity": "energy to take up the last ligand from its acid", "definition": "[the starting surface] + Hacac → [the surface with 1 acac on its Ru atom] + 0.5 H₂", "eV": {"r²SCAN+rVV10": -1.86, "rev-vdW-DF2": -1.6, "RPBE": -0.65}, "agreement": "The 2 methods with dispersion agree on the sign, and span 0.26 eV, or 14% of r²SCAN+rVV10's value. RPBE, without dispersion, has the same sign as r²SCAN+rVV10."}, {"quantity": "energy for the atom to leave with its ligands", "definition": "[the surface with 1 acac on its Ru atom] → [the surface without its Ru atom] + Ru(acac)", "eV": {"r²SCAN+rVV10": 5.34, "rev-vdW-DF2": 5.11, "RPBE": 3.62}, "agreement": "The 2 methods with dispersion agree on the sign, and span 0.23 eV, or 4% of r²SCAN+rVV10's value. RPBE, without dispersion, has the same sign as r²SCAN+rVV10."}, {"quantity": "energy of the whole removal from this site", "definition": "[the starting surface] + Hacac → [the surface without its Ru atom] + Ru(acac) + 0.5 H₂", "eV": {"r²SCAN+rVV10": 3.48, "rev-vdW-DF2": 3.51, "RPBE": 2.97}, "agreement": "The 2 methods with dispersion agree on the sign, and span 0.03 eV, or 1% of r²SCAN+rVV10's value. RPBE, without dispersion, has the same sign as r²SCAN+rVV10."}, {"quantity": "energy of the whole removal from the bulk crystal", "definition": "[one Ru atom's share of the bulk crystal] + Hacac → Ru(acac) + 0.5 H₂", "eV": {"r²SCAN+rVV10": 5.21, "rev-vdW-DF2": 5.24, "RPBE": 4.56}, "agreement": "The 2 methods with dispersion agree on the sign, and span 0.03 eV, or 1% of r²SCAN+rVV10's value. RPBE, without dispersion, has the same sign as r²SCAN+rVV10."}], "notes": ["For Ru(acac), a form whose total moment is 2 μB larger lies only 0.21 eV higher in r²SCAN+rVV10. The other methods didn't calculate it.", "In rev-vdW-DF2 the atoms' moments differ much from r²SCAN+rVV10's in the starting surface.", "In RPBE the atoms' moments differ much from r²SCAN+rVV10's in the starting surface."], "states": {"about": "All of these are r²SCAN+rVV10's, unless a key names another method. An atom's number is its place in the cell, and a bonded neighbour is any atom within about 1.3 times the sum of the covalent radii. Atoms' moments are Hirshfeld's. Where a molecule has no bound empty level, its LUMO is a state of its box. A d band's centre is taken from 10 eV below the Fermi level to 5 eV above. The dipole is the whole cell's, and is positive where its positive end is on top. Numbers differ from state to state. Positions are those of the reacting atom, its ligands and their bonded neighbours, or of the atoms around a vacancy, with the vacuum along +z.", "each": [{"state": "the starting surface", "formula": "Ru₇₆", "bonded_neighbours_Å": {"Ru76": "Ru69 2.41, Ru64 2.41, Ru68 2.41"}, "bonds_that_tie_it_to_the_surface_Å": {"Ru76": [2.41, 2.41, 2.41]}, "bader_charges_e": {"Ru76": 0.0}, "moments_muB": {"cell": 2.05, "Ru76": 1.57}, "work_function_eV": 4.77, "d_band_centres_from_the_fermi_level_eV": {"Ru76": -1.47}, "dipole_e_Å": 0.26, "positions_Å": "Ru64 10.79 4.57 10.15; Ru68 9.35 7.06 10.15; Ru69 12.23 7.06 10.15; Ru76 10.79 6.23 11.90"}, {"state": "the surface with 1 acac on its Ru atom", "formula": "Ru₇₆C₅H₇O₂", "other_starts_relaxed_by_dft_lie_higher_by_eV": [0.0, 0.0, 0.05], "bonded_neighbours_Å": {"Ru76": "O77 1.99, O83 2.00, Ru68 2.35, Ru69 2.35, Ru64 2.63"}, "bonds_that_tie_it_to_the_surface_Å": {"Ru76": [2.35, 2.35, 2.63]}, "ligands'_bonds_to_metal_atoms_Å": ["acac: O77–Ru64 2.30, O77–Ru76 1.99, O83–Ru76 2.00"], "rise_from_its_starting_place_Å": 0.0, "bader_charges_e": {"Ru76": 0.52, "O77": -1.18, "O83": -1.16, "sum over the ligands": -0.57}, "work_function_eV": 4.03, "d_band_centres_from_the_fermi_level_eV": {"Ru76": -1.57}, "dipole_e_Å": 0.91, "positions_Å": "Ru64 10.79 4.57 10.18; Ru68 9.32 7.07 10.14; Ru69 12.26 7.07 10.14; Ru76 10.79 6.56 11.90; O77 10.79 4.65 12.48; C78 10.80 4.15 13.67; C79 10.80 2.66 13.72; C80 10.81 4.94 14.81; C81 10.80 6.34 14.85; C82 10.81 7.06 16.16; O83 10.80 7.11 13.83; H84 10.81 2.29 14.74; H85 11.68 2.28 13.18; H86 9.92 2.28 13.19; H87 10.81 4.42 15.76; H88 11.67 7.72 16.21; H89 10.83 6.37 17.01; H90 9.92 7.69 16.23"}, {"state": "Hacac", "formula": "C₅H₈O₂", "bonded_neighbours_Å": {"H1": "O8 1.03"}, "bader_charges_e": {"H1": 0.65, "O8": -1.2}}, {"state": "H₂", "formula": "H₂", "bonded_neighbours_Å": {"H1": "H2 0.74"}, "bader_charges_e": {"H1": 0.0, "H2": 0.0}}, {"state": "the surface without its Ru atom", "formula": "Ru₇₅", "work_function_eV": 5.07, "dipole_e_Å": 0.0}, {"state": "Ru(acac)", "formula": "RuC₅H₇O₂", "other_starts_relaxed_by_dft_lie_higher_by_eV": [0.21, 0.21], "bonded_neighbours_Å": {"Ru1": "O2 1.92, O8 1.92"}, "bader_charges_e": {"Ru1": 0.68, "O2": -1.13, "O8": -1.13}, "moments_muB": {"molecule": 1.0, "Ru1": 1.06}, "homo_lumo_gap_eV": {"r²SCAN+rVV10": 1.43}, "positions_Å": "Ru1 10.62 9.91 9.08; O2 9.68 8.28 8.73; C3 8.48 8.33 8.25; C4 7.85 6.99 8.03; C5 7.78 9.51 7.94; C6 8.19 10.84 8.08; C7 7.27 11.96 7.69; O8 9.33 11.22 8.53; H9 6.85 7.07 7.62; H10 7.81 6.44 8.97; H11 8.47 6.40 7.34; H12 6.79 9.36 7.55; H13 7.09 12.61 8.55; H14 6.32 11.59 7.31; H15 7.74 12.57 6.92"}]}, "notes_on_the_results": {"doubts": ["The program warned of the electronic state or energy of the surface with 1 acac on its Ru atom (unconfirmed state)."]}, "run_times": ["r²SCAN+rVV10 relaxation in our DFT code, with the learned potential PET-MAD choosing the steps, 5 runs (76 to 90 atoms): 628 to 1,778 s each on 32 vCPUs (AMD EPYC).", "r²SCAN+rVV10 single point in our DFT code, with a search for lower electronic states, 5 runs (76 to 90 atoms): 625 to 2,256 s each on 32 vCPUs (AMD EPYC).", "rev-vdW-DF2 single point in our DFT code, with a search for lower electronic states (76 atoms): 270 s on 32 vCPUs (AMD EPYC).", "RPBE single point in our DFT code, with a search for lower electronic states (76 atoms): 282 s on 32 vCPUs (AMD EPYC).", "search for low forms with the learned potential PET-MAD and D3(BJ), 2 runs (75 to 90 atoms): 1,035 to 1,198 s each on 16 vCPUs (AMD EPYC).", "anneals by molecular dynamics, and relaxations with a learned potential, and not DFT, 2 runs (75 to 90 atoms): 107 to 162 s each on one shared H100.", "rev-vdW-DF2 single point in our DFT code, with a search for lower electronic states, 2 runs (75 to 90 atoms): 595 to 955 s each on 16 vCPUs (AMD EPYC).", "RPBE single point in our DFT code, with a search for lower electronic states, 2 runs (75 to 90 atoms): 503 to 804 s each on 16 vCPUs (AMD EPYC).", "search for a molecule's low forms with the learned potential OrbMol-v2, 3 runs (2 to 15 atoms): 16 to 267 s each on 8 vCPUs (AMD EPYC).", "r²SCAN+rVV10 relaxation of a molecule in our DFT code, with the learned potential OrbMol-v2 choosing the steps, 5 runs (2 to 15 atoms): 10 to 481 s each on 16 vCPUs (AMD EPYC).", "r²SCAN+rVV10 single point of a molecule in our DFT code, with a search for lower electronic states, 2 runs (2 to 15 atoms): 37 to 48 s each on 8 vCPUs (AMD EPYC).", "rev-vdW-DF2 single point of a molecule in our DFT code, with a search for lower electronic states, 2 runs (2 to 15 atoms): 16 to 30 s each on 8 vCPUs (AMD EPYC).", "RPBE single point of a molecule in our DFT code, with a search for lower electronic states, 2 runs (2 to 15 atoms): 8 to 18 s each on 8 vCPUs (AMD EPYC).", "r²SCAN+rVV10 relaxation in our DFT code, with the learned potential PET-MAD choosing the steps (75 atoms): 186 s on 16 vCPUs (AMD EPYC).", "r²SCAN+rVV10 single point in our DFT code, with a search for lower electronic states (75 atoms): 2,138 s on 16 vCPUs (AMD EPYC).", "r²SCAN+rVV10 single point of a molecule in our DFT code, with a search for lower electronic states, 3 runs (15 atoms): 102 to 110 s each on 16 vCPUs (AMD EPYC).", "rev-vdW-DF2 single point of a molecule in our DFT code, with a search for lower electronic states (15 atoms): 45 s on 16 vCPUs (AMD EPYC).", "RPBE single point of a molecule in our DFT code, with a search for lower electronic states (15 atoms): 26 s on 16 vCPUs (AMD EPYC).", "r²SCAN+rVV10 single point of the bulk crystal in our DFT code, with a search for lower electronic states (2 atoms): 7 s on 16 vCPUs (AMD EPYC).", "rev-vdW-DF2 single point of the bulk crystal in our DFT code, with a search for lower electronic states (2 atoms): 6 s on 16 vCPUs (AMD EPYC).", "RPBE single point of the bulk crystal in our DFT code, with a search for lower electronic states (2 atoms): 5 s on 16 vCPUs (AMD EPYC)."]}